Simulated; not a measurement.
{"formula": "LaAu3Sb2", "space_group": "P-1", "property": "relaxed structure and formation energy", "method": {"name": "r²SCAN", "program": "dft", "known_error": "On compounds other than oxides and halides in our tests, it missed measured formation enthalpies by 0.06 eV per atom and volumes by 1.6% on average. Its competing phases and elements may have used any of our builds. Put on one zero, their energies agreed within 0.13 meV per atom in nine of ten, but about one magnetic run in fifty ended in another state."}, "notes": ["A learned potential took the relaxation's first steps, and DFT finished it. No distortion of lower symmetry was looked for, except any that an order of spins or orbitals brings, so the crystal may be unstable against one.", "The values with spin–orbit coupling rest on a further run, with no atom moved. All the others leave it out.", "The hull is built from a list of measured and predicted phases of these elements, in the same method. Most of those were relaxed by a learned potential and then loosely by DFT, which in a few left the potential's cell as it was.", "In our tests the cohesive energies of 22 transition metals missed by 0.4 eV per atom on average, and a compound carries its elements' errors in proportion.", "The states at the Fermi level are averaged over about 0.1 eV.", "A label such as Au1 counts that element's sites, in the structure's order.", "The formation energy is relative to double hcp La, fcc Au and rhombohedral Sb.", "Our list of phases has no other structure of this formula, so none was compared."], "caution": "Some of these results are doubtful; see the notes after them.", "structure": {"cell": {"a": 5.074, "b": 7.016, "c": 8.863, "alpha": 68.95, "beta": 76.62, "gamma": 91.4}, "sites": [["La", "2i", 0.1561, 0.1693, 0.2276], ["Au", "2i", 0.1054, 0.319, 0.5685], ["Au", "2i", 0.3095, 0.1012, 0.8505], ["Au", "2i", 0.3155, 0.526, 0.8281], ["Sb", "2i", 0.2271, 0.7054, 0.079], ["Sb", "2i", 0.3767, 0.7842, 0.4924]], "relaxed_in": "r²SCAN", "before_relaxation": {"source": "a calculated one from the Alexandria database", "space_group": "P-1", "cell": {"a": 5.422, "b": 6.782, "c": 8.809, "alpha": 69.6, "beta": 76.6, "gamma": 89.76}, "sites": [["La", "2i", 0.1912, 0.175, 0.2082], ["Au", "2i", 0.0272, 0.2766, 0.5465], ["Au", "2i", 0.2984, 0.0968, 0.8527], ["Au", "2i", 0.3036, 0.5337, 0.8363], ["Sb", "2i", 0.2067, 0.7003, 0.1065], ["Sb", "2i", 0.4632, 0.7857, 0.4946]]}}, "values": {"formation_energy_eV_per_atom": -0.529, "energy_above_hull_meV_per_atom": 84, "cohesive_energy_eV_per_atom": 3.74, "band_gap_eV": 0.0, "states_at_fermi_level_per_eV_per_atom": 0.15, "unenhanced_sommerfeld_coefficient_mJ_per_K2_per_mol_of_atoms": 0.36, "density_g_per_cm3": 11.36, "volume_Å3_per_atom": 23.7, "magnetic_order": "none", "formation_energy_with_spin_orbit_eV_per_atom": -0.527, "band_gap_with_spin_orbit_eV": 0.0, "states_at_fermi_level_with_spin_orbit_per_eV_per_atom": 0.15, "dimensions_of_bonding": 3, "is_polar": false, "nearest_neighbours_Å": {"Au–Sb": 2.73, "La–Au": 3.22}, "neighbours": {"La": "8 Au at 3.22 to 3.50 Å and 5 Sb at 3.30 to 3.57 Å [2 more Sb at 3.89 to 3.92 Å]", "Au1": "4 Sb (2 at 2.73 to 2.76 and 2 at 3.13 to 3.28 Å), 3 Au (1 at 2.75, 1 at 2.86 and 1 at 3.46 Å) and 2 La at 3.31 and 3.50 Å", "Au2": "4 Sb at 2.74 to 3.11 Å, 4 Au (2 at 2.86 to 2.91 and 2 at 3.48 to 3.55 Å) and 3 La (1 at 3.34, 1 at 3.43 and 1 at 3.46 Å)", "Au3": "4 Sb at 2.81 to 2.97 Å, 2 Au at 2.91 and 3.46 Å and 3 La (1 at 3.22, 1 at 3.25 and 1 at 3.42 Å)", "Sb1": "7 Au at 2.74 to 3.13 Å and 3 La (2 at 3.49 and 1 at 3.57 Å) [1 more La at 3.92 Å]", "Sb2": "5 Au (4 at 2.73 to 2.89 and 1 at 3.28 Å), 2 La at 3.30 and 3.33 Å and 1 Sb at 3.31 Å [1 more La at 3.89 Å]"}, "lowest_mixture_of_other_formulas": [{"formula": "La3Au3Sb4", "space_group": "I-43d", "share_of_atoms": 0.556, "formation_energy_eV_per_atom": -1.086, "structure_is_from": "the Materials Project"}, {"formula": "Au", "share_of_atoms": 0.278}, {"formula": "AuSb2", "space_group": "Pa-3", "share_of_atoms": 0.167, "formation_energy_eV_per_atom": -0.059, "structure_is_from": "the Materials Project"}], "energy_above_that_mixture_meV_per_atom": 84}, "notes_on_the_results": {"notes": ["The crystal's relaxation moved far from the starting structure.", "No lower state came from starting with parallel spins.", "It has no gap, as the valence and conduction bands overlap, by at least 0.60 eV.", "With spin–orbit coupling it has no gap, as the valence and conduction bands overlap by at least 0.56 eV. Without it there is none, as they overlap by at least 0.60 eV. The two overlaps come from different k-points, so a change in them needn't all be the coupling's."]}, "run_times": {"relaxation_and_ground_state": ["The learned potential PET-MAD, first guess at the structure, which DFT may not use (12 atoms): 12 s on 4 vCPUs (AMD EPYC).", "r²SCAN single point, 5 runs (12 atoms): from 13 s (128 k-points, light settings) to 49 s (128 k-points, spin-polarised, light settings) on 16 vCPUs, summing to 1.9 min.", "r²SCAN relaxation, 2 runs (12 atoms): 1.9 min (144 k-points, 13 steps) and 4.1 min (360 k-points, 7 steps) on 16 vCPUs (Intel Xeon).", "r²SCAN single point with band energies, 3 runs (12 atoms, 200 k-points): from 9 s (bands at 37 k-points) to 29 s (bands at 434 k-points) on 16 vCPUs (AMD EPYC), summing to 51 s.", "r²SCAN single point with density of states (12 atoms, 72 k-points, 576-point k-mesh for the density of states): 43 s on 16 vCPUs (Intel Xeon).", "r²SCAN+SOC single point with density of states (12 atoms, 72 k-points, 576-point k-mesh for the density of states): 64 s on 16 vCPUs (AMD EPYC).", "r²SCAN+SOC single point with band energies (12 atoms, 72 k-points, bands at 16 k-points): 67 s on 16 vCPUs (Intel Xeon).", "Together these used 3.1 vCPU-hours."]}}